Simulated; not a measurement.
{"formula": "MnWO4", "space_group": "P2/c", "property": "the electronic and static permittivities, Born charges and optical vibrations at Γ", "method": {"name": "the dielectric response, starting from the crystal as relaxed in r²SCAN+U (U = 1.7 eV on Mn and 3 eV on W)", "program": "our DFT code", "run_in": "PBEsol+U", "as_run": ["Perturbation theory here doesn't take r²SCAN+U with spin, so the crystal was relaxed again in PBEsol+U, with a U of 3.9 eV on Mn and 6.2 eV on W. Its cell is then 0.2% larger, and its gap on the k-mesh is 2.69 eV."], "by_quantity": ["birefringence: PBEsol+U, of the electrons alone, at long wavelengths, on the crystal relaxed again in that, with a U of 3.9 eV on Mn and 6.2 eV on W; in size", "electronic permittivity, static permittivity: PBEsol+U, on the crystal relaxed again in that, with a U of 3.9 eV on Mn and 6.2 eV on W", "refractive index: PBEsol+U, of the electrons alone, at long wavelengths, on the crystal relaxed again in that, with a U of 3.9 eV on Mn and 6.2 eV on W"], "in_general": "Perturbation theory gives the electronic permittivity and Born charges, without dispersion corrections. Where it can't take the ground state's functional, the crystal is relaxed in another. Harmonic vibrations give the ions' part. Against measurements, r²SCAN's electronic permittivity was typically 5% off (HSE06's 2%), at worst 31% high or 66% low, and the top frequency 3%. Across 120 crystals, r²SCAN's static permittivity was typically 4% off below 20, and 21% above. Our DFT code gives the electrons' response and force constants. A repeat uses VASP. Our own scripts take slopes where VASP gives only forces or Berry phases, impose symmetry and sum rules, find the modes, and apply Gonze and Lee's formulas.", "caveats": ["In our tests on other crystals, without a U, PBEsol's electronic permittivity was typically 10% above measurement, and more at narrow gaps."]}, "notes": ["Our DFT code calculated the response to a field and the vibrations at Γ by perturbation theory in PBEsol+U, for the relaxed crystal, in its magnetic order."], "structure": {"cell": {"a": 4.824, "b": 5.771, "c": 5, "beta": 91.1}, "sites": [["Mn", "2e", 0, 0.1816, 0.25], ["W", "2f", 0.5, 0.6799, 0.25], ["O", "4g", 0.2483, 0.1263, 0.6048], ["O", "4g", 0.2898, 0.3969, 0.0578]], "relaxed_in": "r²SCAN+U (U = 1.7 eV on Mn and 3 eV on W)", "starting_structure": "a measured one from the Crystallography Open Database"}, "values": {"electronic_permittivity": 5.24, "static_permittivity": 16.2, "refractive_index": 2.289, "birefringence": 0.167, "lowest_optical_vibration_at_Γ_in_cm⁻¹": 91, "highest_vibration_at_Γ_without_the_longitudinal_shift_in_cm⁻¹": 861, "highest_vibration_at_Γ_with_the_longitudinal_shift_in_cm⁻¹": 869}, "notes_on_the_results": {"notes": ["Perturbation theory here doesn't take r²SCAN+U with spin, so the crystal was relaxed again in PBEsol+U, with a U of 3.9 eV on Mn and 6.2 eV on W. Its cell is then 0.2% larger, and its gap on the k-mesh is 2.69 eV. In our tests on other crystals, without a U, PBEsol's electronic permittivity was typically 10% above measurement, and more at narrow gaps.", "Electronic permittivity ε∞, with the ions held: 4.91 along b, and from 5.13 to 5.67 in the plane of a and c, with a mean of 5.24. Well below the gap and above the vibrations, the mean gives a refractive index of 2.289, and the birefringence is 0.167.", "Born charges in e, as means over directions: Mn +2.85 (principal values +2.62, +2.62 and +3.31), W +6.16 (principal values +5.20, +5.84 and +7.45), O1 −2.15 (principal values −4.02, −1.45 and −0.97), O2 −2.36 (principal values −3.78, −2.29 and −0.99).", "Static permittivity, with the ions free and the cell held: 13.5 along b, and from 15.2 to 19.9 in the plane of a and c, with a mean of 16.2. Of the 11.0 that the ions add to the mean, 2.74 comes from the vibration at 266 cm⁻¹ (kinetic energy 83% O), 1.33 from that at 190 cm⁻¹ (72% Mn and 18% O) and 1.20 from that at 170 cm⁻¹ (81% Mn and 14% W). The lowest vibration that adds 0.1 or more is at 145 cm⁻¹ (48% O and 43% Mn), and adds 0.86. The polar vibrations' mean frequency, weighted by what each adds and taken over inverse squares, is 236 cm⁻¹.", "Optical vibrations at Γ, without the longitudinal shift, run from 91 to 861 cm⁻¹, and number 33. The lowest one's kinetic energy is 81% W and 11% Mn, and the highest one's 96% O. With the field that a long polar wave brings, the highest frequency in any direction is 869 cm⁻¹."]}, "run_times": {"this_calculation": ["Our DFT code, PBEsol+U single point (24 atoms, 36 k-points, spin-polarised): 20 s on 4 vCPUs (Intel Xeon).", "Our DFT code, PBEsol+U single point (24 atoms, 144 k-points, spin-polarised): 25 s on 16 vCPUs (AMD EPYC).", "Our DFT code, PBEsol+U relaxation (24 atoms, 36 k-points, spin-polarised, 8 steps): 78 s on 16 vCPUs (Intel Xeon).", "Our DFT code, PBEsol+U single point with band energies, 3 runs (24 atoms, 144 k-points, spin-polarised): from 19 s (bands at 35 k-points) to 36 s (bands at 94 k-points) on 16 vCPUs, summing to 75 s.", "Our DFT code, PBEsol+U DFPT Γ-point phonons, permittivity and Born charges with their ground state (24 atoms, 75 k-points, 144-point k-mesh for the field's response in a reduced basis, spin-polarised): 28 min on 16 vCPUs (Intel Xeon).", "Together these used 8.2 vCPU-hours."]}}